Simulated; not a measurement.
{"formula": "NaNi2NpO6", "space_group": "R3", "property": "effective masses", "method": {"name": "r²SCAN+U without spin–orbit coupling or phonons, as the bare bands' conductivity masses, averaged over each edge's carriers at 300 K", "program": "The DFT code and BoltzTraP2 26.3.1"}, "notes": ["A carrier's mass is the harmonic mean over directions.", "The distance to the next band is the least at one k-point, among the states within 0.1 eV of the edge.", "The moments are held in their order, which a real crystal may have lost at 300 K. Another order, even of nearly the same energy, can halve or double a heavy mass.", "Values are capped at 50 mₑ. A heavier mass is only rough, and the interpolation's noise can make it far too light.", "These masses can depend strongly on the U, and with the same U two codes differed by a quarter in one of our tests. Real carriers in such a crystal may hop as small polarons, which are left out.", "In reality an actinide's 5f bands are much changed by spin–orbit coupling and by correlation, which are left out, so the figures for any edge that is made of them are only a rough guide.", "The remaining notes are on the crystal's structure and ground state.", "In our tests on oxides of divalent Mn or Ni, the gap in r²SCAN with a U was mostly too narrow, by up to 1.8 eV.", "With spin–orbit coupling a gap in r²SCAN+U is usually too narrow, so it needn't be nearer the real one than the gap without.", "r²SCAN+U can choose the wrong magnetic order, or give one to a crystal that really has none."], "caution": "Some of these results are doubtful; see the notes after them.", "structure": {"cell": {"a": 5.28, "c": 14.531}, "sites": [["Na", "3a", 0, 0, 0], ["Ni", "3a", 0, 0, 0.1995], ["Ni", "3a", 0, 0, 0.7137], ["Np", "3a", 0, 0, 0.5158], ["O", "9b", 0.0073, 0.3365, 0.7814], ["O", "9b", 0.0664, 0.7091, 0.2716]], "relaxed_in": "r²SCAN+U (U = 2.4 eV on Ni)", "starting_structure": "a calculated one from the Alexandria database"}, "values": {"electron_mass_mₑ": "over 50", "electron_masses_by_direction_mₑ": {"in the ab plane": "over 50", "along c": "over 50"}, "electron_density_of_states_mass_mₑ": 31, "effective_density_of_conduction_states_at_300_K_per_cm3": 4.3e+21, "distance_to_the_next_conduction_band_of_its_spin_eV": 0.01, "hole_mass_mₑ": 13, "hole_masses_by_direction_mₑ": {"in the ab plane": 12, "along c": 16}, "hole_density_of_states_mass_mₑ": 16, "effective_density_of_valence_states_at_300_K_per_cm3": 1.7e+21, "distance_to_the_next_valence_band_of_its_spin_eV": 0.09}, "ground_state": {"method": "r²SCAN+U", "program": "dft", "energy_above_hull_meV_per_atom": 116, "magnetic_order": "antiferromagnetic"}, "notes_on_the_results": {"notes": ["Electrons: 73 mₑ in the ab plane and 4100 along c, with a harmonic mean of 110. Their density-of-states mass, with all bands and valleys, is 30.8 mₑ. At the edge's own wavevector, the next band of its spin lies 0.03 eV higher. Among the states within 0.1 eV of the edge, that vertical distance falls to about 0.01 eV.", "The gap of these bands, 0.88 eV, is well under HSE06's, 2.45, but HSE06 can overstate the gaps of such compounds, so either may be the nearer.", "The magnetic cell is twice as large as the crystal's primitive cell. That folds the bands, so the next band can be the same one, brought from another wavevector."], "on_the_method": {"known_error": "We have no test on magnets or on bands as narrow as its electrons' and holes', whose masses depend strongly on the functional and the U, and whose real carriers often hop as small polarons."}}, "run_times": {"this_property": ["r²SCAN+U single point with band energies, 4 runs (20 atoms, 196 k-points, spin-polarised): from 1.8 min (bands at 46 k-points) to 3.6 min (bands at 320 k-points) on 16 vCPUs (Intel Xeon), summing to 11 min.", "BoltzTraP2, band interpolation and Boltzmann transport (20 atoms, 12 bands, 172 irreducible k-points): 6 s on 4 vCPUs (AMD EPYC).", "Together these used 3.0 vCPU-hours."]}}